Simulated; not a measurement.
{"material": "amorphous SiO₂/largely crystalline HfO₂ with an oxide layer of 50% Lu and 50% Y", "family": "dipole layers between amorphous silica and largely crystalline hafnia", "design": {"dopant": "Lu", "codopant": "Y", "share": 50}, "added_cations_1e14_per_cm2": {"Lu": 3.63, "Y": 3.63}, "method": "Learned potentials made this structure. NEP89 quenched the two films, and PET-MAD relaxed them, and then, with every mass set to 25 u, melted the middle of the stack at 5000 K, held it at 3200 K for 4.5 ps, cooled it to 1400 K in 9 ps and then to 100 K, and relaxed it. r²SCAN at 500 eV (PAW, Γ point, dipole correction) then relaxed it for up to 12 steps, towards 0.12 eV/Å. Atoms tagged 0 stayed where the potentials put them, and those tagged 2 moved as one body. The undoped stacks' and crystalline oxides' values were calculated beforehand in the DFT code, with the same PAW files. A threshold shift is the vacuum step of a blank, which is the same stack with a layer of HfO₂, less this stack's.", "check_against_measurements": "This method missed its check: for six elements, differences between mean shifts were 0.32 V off, where 0.25 was allowed and predicting no change gives 0.44. That supports a large change's direction, and not its size. The other quantities are unchecked. No measured shift was compared for Lu. Measured with Y alone, in other stacks: −0.14 V for 0.1 nm of its oxide, and −0.22 V for 0.7 nm (Zheng et al., IEEE Transactions on Electron Devices, 2022).", "limits": "There is no silicon channel, gate metal or fixed charge, and the layer was put at the interface by hand. The potentials have no explicit long-range electrostatics. PET-MAD's energies favour large dipoles more than r²SCAN's do, so it probably exaggerates differences between layers. The slab's free faces can set its gap. The melt's height is fixed by an assumed volume for each oxide, which the added thickness mostly repeats.", "note": "This is one small glass. Its step scatters from glass to glass by 0.6 to 1.2 V, depending on the layer, so only the mean of many is a prediction. A state's shares are as the DFT code divides it among the atoms, and another division would give other shares.", "zero_of_the_shifts": "The blank only adds HfO₂ to HfO₂, which should shift nothing, yet its vacuum step lies 0.26 ± 0.05 V from that of the stack with no layer, for an unknown cause. So the zero of these shifts is unsure by about that much, and those from the blank were mostly more negative than the measured ones.", "threshold_shift_of_all_cells_V": {"mean": -0.373, "standard_error": 0.077, "cells": 128, "mean_from_the_stack_with_no_layer": -0.108}, "r2SCAN": {"vacuum_step_hafnia_less_silica_eV": -0.336, "slab_gap_eV": 4.403, "highest_filled_state_shares": {"Si": 0.0, "O": 0.95, "Hf": 0.05, "Lu": 0.0, "Y": 0.0}, "lowest_empty_state_shares": {"Si": 0.01, "O": 0.4, "Hf": 0.58, "Lu": 0.0, "Y": 0.0}, "threshold_shift_V": -1.192, "largest_force_left_eV_per_angstrom": 0.089, "dopants": {"Lu": {"effective_coordination_number": 5.13, "oxygen_bond_angstrom": 2.191, "share_of_its_oxygens_on_Si": 0.7, "share_of_its_oxygens_on_Hf": 0.45}, "Y": {"effective_coordination_number": 5.42, "oxygen_bond_angstrom": 2.274, "share_of_its_oxygens_on_Si": 0.33, "share_of_its_oxygens_on_Hf": 0.67}}, "Si_O_Si_bridges": 38, "oxygens_on_one_Si": 20, "O_O_bonds": 0}, "structure_from_the_learned_potentials": {"cell_angstrom": [10.5, 10.5, 29.0], "elements": "Si O O O O O O O O O Si O Si O O Si Si Si O O O O Si O O O O O Si O O Si O O O Si Si O O O O O O O O Si O Si O O Si Si Si O Si Si Si Si O O Si O O Si O O O Si O O Si O O O Hf Hf Hf O O Hf Hf O O O O Hf O O O Hf O O Hf O O O Hf O O Hf Hf Hf O Hf O O O O Hf O Hf O O O Hf Hf O O O O Hf O Hf O Hf O O O O Hf O O O O O O O Hf O O O O Hf Hf O O O O O O O Lu O Lu O Y Y Y Lu O O Y O Lu", "tags": "10111111100010110000100100100100111111000100100010111111100011001100011121121111111122221112121212122121122122222111212221212212122211211121122211111111111111111111", "positions_angstrom": [[6.708, 5.319, 13.145], [1.604, 3.578, 8.51], [8.574, 9.713, 9.681], [2.114, 5.945, 13.264], [7.505, 5.958, 11.887], [8.627, 1.642, 14.55], [9.002, 1.684, 9.474], [4.188, 6.28, 10.614], [4.971, 8.943, 10.378], [5.848, 6.997, 8.872], [1.526, 3.075, 6.976], [8.261, 9.441, 5.245], [3.011, 4.115, 16.392], [1.726, 1.472, 6.911], [10.158, 6.127, 12.016], [1.883, 8.928, 9.188], [8.939, 3.014, 5.892], [4.393, 4.19, 6.918], [9.164, 0.213, 7.368], [5.529, 4.785, 5.86], [10.385, 0.012, 11.663], [5.599, 0.946, 6.074], [9.341, 0.075, 5.751], [9.882, 4.038, 10.011], [7.541, 5.536, 7.43], [2.897, 3.779, 6.313], [4.783, 1.045, 10.447], [0.413, 10.182, 5.489], [8.28, 0.438, 8.689], [0.53, 8.576, 9.987], [4.138, 5.215, 8.151], [7.196, 8.347, 5.878], [1.435, 2.985, 11.247], [8.921, 8.299, 11.684], [2.656, 10.158, 10.013], [9.765, 9.341, 10.75], [4.319, 10.277, 9.689], [5.286, 4.572, 12.727], [1.435, 9.415, 7.729], [3.192, 10.084, 5.841], [8.231, 4.339, 5.188], [1.318, 0.814, 14.101], [5.116, 2.912, 7.614], [6.744, 0.899, 8.404], [8.441, 6.726, 9.642], [7.1, 5.345, 5.87], [7.702, 2.66, 6.915], [7.386, 6.855, 8.374], [3.083, 7.823, 8.984], [7.171, 6.848, 5.19], [0.985, 3.914, 9.99], [3.521, 5.118, 9.651], [4.332, 9.596, 15.596], [7.671, 4.162, 13.824], [4.577, 7.547, 9.692], [8.794, 6.71, 11.279], [8.692, 2.966, 10.419], [1.708, 10.411, 6.472], [7.702, 8.119, 7.407], [9.097, 1.572, 5.1], [7.985, 2.592, 13.443], [0.448, 9.751, 15.996], [4.488, 10.1, 8.07], [6.295, 1.896, 7.212], [1.934, 5.272, 10.179], [3.88, 8.428, 14.636], [5.653, 8.899, 5.895], [4.717, 10.113, 6.461], [10.487, 3.394, 6.402], [3.948, 3.77, 10.371], [0.632, 6.706, 13.298], [0.775, 8.293, 13.219], [4.71, 5.991, 23.9], [1.187, 6.041, 20.233], [0.435, 6.426, 16.699], [6.149, 9.494, 22.373], [4.83, 2.348, 14.43], [8.789, 2.554, 12.019], [3.535, 9.651, 19.722], [2.232, 7.844, 19.756], [5.14, 9.298, 18.605], [6.304, 5.978, 20.205], [6.385, 9.324, 20.212], [6.62, 7.66, 18.21], [2.268, 5.993, 23.849], [0.898, 2.493, 22.368], [9.961, 9.493, 23.9], [5.034, 0.744, 22.082], [5.825, 2.186, 16.193], [5.344, 2.481, 18.215], [5.253, 6.486, 16.416], [10.283, 7.743, 22.085], [10.302, 9.431, 17.933], [5.035, 7.742, 22.087], [0.232, 4.769, 17.723], [10.284, 4.244, 22.084], [1.932, 0.652, 16.073], [2.268, 2.493, 23.841], [8.951, 5.765, 19.778], [8.814, 4.241, 23.477], [6.152, 2.493, 22.378], [7.55, 4.243, 19.828], [9.961, 5.992, 23.9], [7.875, 7.566, 19.812], [3.395, 9.863, 16.911], [5.034, 4.242, 22.086], [2.31, 0.74, 21.886], [6.419, 2.018, 13.19], [0.899, 5.994, 22.374], [2.268, 9.496, 23.847], [3.562, 4.24, 23.474], [7.519, 2.495, 23.856], [7.562, 4.238, 21.893], [6.516, 4.269, 18.122], [5.22, 5.914, 18.234], [0.168, 4.315, 19.606], [7.562, 0.748, 21.893], [2.303, 2.666, 16.315], [7.561, 7.742, 21.892], [4.709, 9.492, 23.897], [3.562, 0.741, 23.472], [6.36, 2.526, 20.117], [6.148, 5.991, 22.376], [1.251, 7.825, 17.984], [3.563, 7.741, 23.475], [7.519, 9.496, 23.847], [3.992, 4.218, 17.718], [2.312, 4.244, 21.888], [1.05, 9.493, 20.186], [8.813, 7.742, 23.476], [9.962, 2.491, 23.897], [10.283, 0.742, 22.082], [3.955, 4.104, 15.001], [1.11, 2.562, 20.222], [4.71, 2.49, 23.9], [3.703, 1.779, 18.93], [9.007, 9.146, 19.577], [2.211, 0.826, 19.73], [7.519, 5.994, 23.849], [9.286, 7.604, 17.143], [3.609, 2.332, 12.789], [2.311, 7.742, 21.891], [0.899, 9.493, 22.372], [8.814, 0.742, 23.476], [9.048, 2.998, 19.534], [8.859, 0.356, 17.633], [5.804, 9.398, 16.286], [4.027, 0.545, 14.846], [2.358, 5.598, 16.195], [4.001, 7.333, 18.919], [10.442, 6.338, 14.754], [5.589, 2.768, 11.203], [7.217, 3.5, 10.175], [7.462, 0.558, 16.108], [6.192, 0.589, 18.246], [7.29, 7.634, 15.928], [10.023, 9.887, 13.982], [7.951, 0.704, 19.644], [4.08, 6.39, 14.676], [6.333, 6.503, 14.155], [8.138, 9.363, 14.995], [1.918, 0.975, 12.068], [1.17, 0.55, 18.026], [2.98, 4.292, 12.29]]}, "structure_after_r2SCAN": {"cell_angstrom": [10.5, 10.5, 29.0], "elements": "Si O O O O O O O O O Si O Si O O Si Si Si O O O O Si O O O O O Si O O Si O O O Si Si O O O O O O O O Si O Si O O Si Si Si O Si Si Si Si O O Si O O Si O O O Si O O Si O O O Hf Hf Hf O O Hf Hf O O O O Hf O O O Hf O O Hf O O O Hf O O Hf Hf Hf O Hf O O O O Hf O Hf O O O Hf Hf O O O O Hf O Hf O Hf O O O O Hf O O O O O O O Hf O O O O Hf Hf O O O O O O O Lu O Lu O Y Y Y Lu O O Y O Lu", "tags": "10111111100010110000100100100100111111000100100010111111100011001100011121121111111122221112121212122121122122222111212221212212122211211121122211111111111111111111", "positions_angstrom": [[6.657, 5.255, 13.075], [1.604, 3.578, 8.51], [8.534, 9.684, 9.647], [2.041, 5.948, 13.171], [7.464, 5.914, 11.833], [8.582, 1.586, 14.421], [9.025, 1.675, 9.448], [4.173, 6.264, 10.604], [4.935, 8.921, 10.383], [5.848, 6.997, 8.872], [1.526, 3.075, 6.976], [8.261, 9.441, 5.245], [2.857, 4.11, 16.195], [1.726, 1.472, 6.911], [10.121, 6.085, 11.922], [1.856, 8.874, 9.174], [8.939, 3.014, 5.892], [4.393, 4.19, 6.918], [9.164, 0.213, 7.368], [5.529, 4.785, 5.86], [10.34, -0.022, 11.567], [5.599, 0.946, 6.074], [9.341, 0.075, 5.751], [9.84, 4.071, 9.912], [7.541, 5.536, 7.43], [2.897, 3.779, 6.313], [4.723, 1.032, 10.394], [0.413, 10.182, 5.489], [8.28, 0.438, 8.689], [0.485, 8.502, 9.933], [4.138, 5.215, 8.151], [7.196, 8.347, 5.878], [1.356, 3.009, 11.209], [8.864, 8.265, 11.644], [2.619, 10.101, 10.002], [9.729, 9.282, 10.694], [4.278, 10.24, 9.68], [5.268, 4.482, 12.626], [1.435, 9.415, 7.729], [3.192, 10.084, 5.841], [8.231, 4.339, 5.188], [1.225, 0.798, 13.972], [5.116, 2.912, 7.614], [6.744, 0.899, 8.404], [8.445, 6.707, 9.609], [7.1, 5.345, 5.87], [7.702, 2.66, 6.915], [7.386, 6.855, 8.374], [3.073, 7.789, 8.958], [7.171, 6.848, 5.19], [0.941, 3.954, 9.957], [3.473, 5.126, 9.635], [4.234, 9.607, 15.386], [7.624, 4.12, 13.776], [4.565, 7.528, 9.683], [8.751, 6.676, 11.24], [8.677, 2.981, 10.344], [1.708, 10.411, 6.472], [7.702, 8.119, 7.407], [9.097, 1.572, 5.1], [7.951, 2.567, 13.337], [0.326, 9.737, 15.852], [4.488, 10.1, 8.07], [6.295, 1.896, 7.212], [1.885, 5.314, 10.127], [3.855, 8.481, 14.34], [5.653, 8.899, 5.895], [4.717, 10.113, 6.461], [10.487, 3.394, 6.402], [3.863, 3.76, 10.335], [0.56, 6.689, 13.204], [0.701, 8.271, 13.124], [4.567, 5.976, 23.7], [1.04, 6.021, 20.036], [0.291, 6.394, 16.56], [6.006, 9.479, 22.174], [4.796, 2.362, 14.273], [8.794, 2.598, 11.94], [3.386, 9.633, 19.49], [2.099, 7.82, 19.568], [5.009, 9.276, 18.404], [6.161, 5.967, 20.012], [6.238, 9.314, 20.013], [6.479, 7.643, 18.026], [2.125, 5.978, 23.649], [0.755, 2.478, 22.168], [9.818, 9.477, 23.7], [4.891, 0.728, 21.882], [5.766, 2.214, 16.019], [5.219, 2.475, 18.026], [5.047, 6.563, 16.272], [10.14, 7.728, 21.886], [10.181, 9.406, 17.803], [4.892, 7.727, 21.887], [0.082, 4.73, 17.552], [10.141, 4.228, 21.884], [1.807, 0.64, 15.94], [2.125, 2.478, 23.642], [8.807, 5.752, 19.589], [8.672, 4.226, 23.277], [6.009, 2.477, 22.179], [7.412, 4.236, 19.634], [9.818, 5.977, 23.7], [7.739, 7.547, 19.622], [3.245, 9.783, 16.677], [4.891, 4.226, 21.886], [2.167, 0.725, 21.687], [6.4, 1.989, 13.035], [0.756, 5.978, 22.174], [2.125, 9.481, 23.647], [3.419, 4.225, 23.274], [7.376, 2.48, 23.656], [7.419, 4.223, 21.693], [6.387, 4.277, 17.925], [5.075, 5.902, 18.061], [0.031, 4.285, 19.433], [7.419, 0.733, 21.693], [2.124, 2.678, 16.136], [7.418, 7.727, 21.692], [4.566, 9.477, 23.698], [3.419, 0.726, 23.272], [6.196, 2.525, 19.916], [6.006, 5.976, 22.176], [1.131, 7.805, 17.794], [3.42, 7.726, 23.276], [7.376, 9.481, 23.647], [3.868, 4.204, 17.498], [2.169, 4.229, 21.688], [0.907, 9.477, 19.974], [8.67, 7.727, 23.276], [9.82, 2.476, 23.697], [10.14, 0.727, 21.882], [3.787, 4.091, 14.78], [0.984, 2.54, 20.025], [4.567, 2.475, 23.701], [3.548, 1.744, 18.644], [8.865, 9.131, 19.42], [2.085, 0.816, 19.537], [7.376, 5.978, 23.649], [9.145, 7.576, 17.008], [3.564, 2.263, 12.659], [2.168, 7.727, 21.692], [0.756, 9.478, 22.172], [8.672, 0.727, 23.277], [8.904, 2.977, 19.386], [8.732, 0.32, 17.476], [5.684, 9.4, 16.113], [3.973, 0.587, 14.709], [2.218, 5.601, 16.031], [3.866, 7.294, 18.788], [10.314, 6.294, 14.615], [5.548, 2.763, 11.084], [7.197, 3.478, 10.067], [7.355, 0.534, 15.95], [6.056, 0.579, 18.054], [7.169, 7.621, 15.78], [9.919, 9.866, 13.862], [7.801, 0.689, 19.465], [3.951, 6.433, 14.512], [6.228, 6.436, 14.061], [8.031, 9.333, 14.854], [1.858, 0.955, 11.981], [1.03, 0.542, 17.855], [2.907, 4.23, 12.288]]}, "run_times": ["melt and quench of 2 cells with the learned potential PET-MAD, 64 runs (164 atoms): 2,047 to 5,212 s each on 4 vCPUs (AMD EPYC, Intel Xeon).", "r²SCAN relaxation, 128 runs (164 atoms): 135 to 1,045 s each on 16 vCPUs (AMD EPYC, Intel Xeon).", "HSE06 single point, 4 runs (164 atoms): 810 to 1,024 s each on 16 vCPUs (Intel Xeon)."]}